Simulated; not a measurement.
{"material": "amorphous B₄₅N₄₅C₁₀ at 1.925 g/cm³", "nominal_atomic_percent": {"B": 45.0, "C": 10.0, "N": 45.0}, "how_its_cells_were_made": "Learned potentials (NEPs) cooled 6 melts of about 100 atoms (starting temperature 4100 to 4700 K) at 9.1 to 38 K/ps, at the stated density. Of several coolings of each, the amorphous one of lowest energy was annealed by the learned potential PET-MAD. The amorphous ones were 6 from NEP89. VASP, in r²SCAN+rVV10 without spin, then relaxed each glass's atoms at 0 K. Springs hindered gas molecules from forming while it was hot. The density is an input. So fast a quench leaves far more dangling bonds than a real film has, and the composition may really crystallise or unmix.", "cell": "Number 1 of 6. One cell's values scatter about the glass's.", "atoms_in_the_cell": {"B": 45, "C": 10, "N": 45}, "structure": {"method": "A learned potential's quench, last relaxed in r²SCAN+rVV10 by our DFT code.", "cubic_cell_side_angstrom": 10.218, "positions_angstrom": {"B": [[9.15, 4.94, 4.85], [10.05, 3.07, 8.99], [2.8, 0.5, 0.59], [8.3, 7.86, 7.23], [1.78, 3.3, 7.5], [5.13, 1.62, 8.13], [8.68, 9.05, 5.03], [9.05, 7.69, 1.1], [4.03, 1.74, 6.1], [5.92, 3.01, 9.99], [6.2, 6.62, 7.47], [4.53, 0.3, 2.39], [8.26, 2.98, 0.53], [0.86, 6.28, 5.33], [0.52, 4.24, 6.53], [2.71, 4.72, 1.61], [7.53, 3.32, 4.54], [0.1, 8.53, 3.09], [4.07, 2.6, 1.65], [0.64, 8.43, 6.9], [7.63, 2.28, 8.37], [6.23, 3.74, 2.08], [0.46, 3.58, 1.16], [5.06, 2.88, 4.19], [3.39, 1.35, 8.4], [6.49, 2.06, 6.16], [7.71, 6.87, 9.43], [4.44, 6.47, 5.61], [9.78, 8.33, 9.07], [8.07, 7.52, 3.27], [6.19, 0.34, 2.62], [2.83, 6.39, 3.61], [2.31, 9.5, 2.73], [3.8, 8.89, 4.4], [8.2, 1.04, 3.96], [9.14, 3.4, 2.94], [5.68, 5.36, 9.59], [6.99, 5.55, 3.83], [0.84, 9.14, 0.81], [2.29, 3.29, 9.87], [3.22, 3.98, 5.68], [7.16, 6.01, 1.45], [1.55, 9.88, 8.8], [0.86, 4.9, 3.25], [2.05, 8.29, 4.94]], "C": [[6.84, 7.41, 5.37], [3.45, 3.75, 0.65], [3.65, 7.33, 4.55], [8.65, 0.34, 5.28], [4.06, 6.76, 1.6], [4.42, 4.9, 7.57], [3.99, 3.99, 8.49], [2.5, 10.1, 6.56], [4.68, 4.07, 9.85], [8.64, 0.9, 6.6]], "N": [[0.64, 9.13, 9.62], [5.06, 3.08, 2.73], [6.29, 2.72, 4.92], [0.88, 3.22, 10.06], [3.85, 2.78, 5.06], [4.68, 7.56, 1.03], [7.39, 7.12, 8.05], [1.38, 4.33, 2.03], [9.76, 4.53, 3.61], [2.58, 0.54, 9.37], [8.87, 7.59, 9.92], [10.16, 8.41, 1.66], [2.92, 9.41, 5.52], [7.77, 1.96, 6.92], [2.83, 3.12, 8.5], [5.81, 6.94, 6.11], [5.42, 5.69, 8.2], [1.52, 9.54, 7.37], [3.23, 5.94, 2.26], [7.69, 4.75, 4.83], [2.99, 1.07, 6.92], [8.44, 2.52, 3.82], [6.67, 5.08, 2.49], [5.31, 1.46, 6.7], [9.31, 3.26, 1.52], [1.9, 3.83, 6.19], [0.34, 3.36, 7.69], [9.1, 8.32, 3.85], [6.94, 7.03, 4.08], [6.84, 3.13, 0.87], [1.95, 9.86, 1.39], [9.64, 8.2, 7.64], [6.25, 2.19, 8.86], [6.86, 5.97, 0.02], [1.12, 7.58, 5.83], [10.05, 5.37, 5.93], [8.1, 7.02, 1.94], [1.59, 5.81, 4.1], [3.7, 9.69, 3.17], [8.66, 2.75, 9.33], [1.42, 8.79, 3.61], [3.87, 1.21, 1.39], [4.05, 5.17, 6.22], [7.81, 8.17, 5.91], [7.41, 0.41, 2.95]]}}, "density": {"method": "It's an input.", "g_per_cm3": 1.93}, "pressure": {"method": "The static pressure at that density, in r²SCAN+rVV10 by our DFT code.", "known_error": "It was within 1.5 GPa of VASP's in 19 films. It depends on the quench, and isn't a prediction of a deposited film's stress.", "gpa": -2.4}, "thermal_conductivity": {"method": "Calculated by the harmonic theory of Allen and Feldman, in r²SCAN+rVV10 without spin, by our plane-wave PAW DFT code. That relaxed the cell's atoms again at its volume, to 0.003 eV/Å, and found its force constants by perturbation theory, at 500 eV and the k-point (¼, ¼, ¼). They were interpolated to 4×4×4 wavevectors, with the long-ranged forces of the Born charges. A mode's diffusivity sums its couplings to the others by the heat flux, and we gave that sum's delta function a Gaussian's standard deviation of 2.4 meV, which is four spacings of the lower half of the modes. The modes have Bose–Einstein statistics, and the structure is frozen at every temperature. Anharmonicity, the long free paths of sound waves, any electrons' heat and a film's interfaces are left out.", "known_error": "It failed its check, and can read far too low. For 17 films of silicon nitride, silicon and carbon at room temperature, it gave a median 0.7 of the measured value, and 0.4 to 1.0 for eight in ten. It told them apart no better than one constant does. Hydrogenated silicon came out at a third of the measured value, and a bulk diamond-like carbon at under a tenth. Three carbon films read 0.8 to 1.5 at room temperature, and 0.4 to 0.9 at 100 K.", "at_300_k_w_per_m_k": 1.41, "along_x_y_and_z_at_300_k_w_per_m_k": [1.46, 0.931, 1.83], "by_temperature_w_per_m_k": {"100 K": 0.37, "150 K": 0.635, "200 K": 0.911, "250 K": 1.17, "300 K": 1.41, "400 K": 1.77, "500 K": 2.02, "600 K": 2.19}}, "dielectric_response": {"method": "Perturbation theory in r²SCAN+rVV10 by our DFT code, on a shifted 2×2×2 mesh, with the ions' part from the harmonic modes at Γ. One soft mode can dominate that part in a cell.", "known_error": "These weren't checked against measurements, and defect levels in a quenched cell's gap can inflate them. In 16 cells the electronic constant was a median 7% above that of a method in VASP, and the static one 11%.", "electronic_dielectric_constant": 3.93, "static_dielectric_constant": 5.94, "mean_born_charges_e": {"B": 1.98, "C": 0.17, "N": -2.01}}, "run_times": ["r²SCAN+rVV10 relaxation, perturbation theory with a field and Allen–Feldman sums in our DFT code (100 atoms): 467 s on 16 vCPUs (AMD EPYC)."]}